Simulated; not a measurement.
{"reaction": "[Ce(H₂O)₈]³⁺ + NO₃⁻ ⇌ [Ce(NO₃)(H₂O)₇]²⁺ + H₂O", "what": "Binding of NO₃⁻, to give Ce(III) with 1 × nitrate, at a net charge of +2", "ligand": {"name": "nitrate", "as_a_neutral_molecule": "HNO₃", "SMILES_without_its_movable_protons,_and_with_its_donors_numbered": "[O-:1][N+]([O-:2])=[O:3]"}, "about": "An equilibrium in water at 25 °C and infinite dilution, of the sort that decides what wet etches, cleans and polishes dissolve and keep in solution. A complex here has one central atom, and is given in its lowest form found, with whatever number of bound waters that has. Ions and ligands are crossed to fill series, so many of these species would really precipitate, polymerise or react further, or form too slowly to be seen, and none of that is considered.", "series": ["Binding of NO₃⁻, to give M(III) with 1 × nitrate, at a net charge of +2", "Binding of L, with a charge of −1, to give Ce(III) with 1 × L, at a net charge of +2", "Binding of NO₃⁻, to give Ce(III) with n × nitrate, at a net charge of +3 − n"], "method": {"solvent": "There are two models of the water, both inside a continuum. The fuller one gives each solute 12 explicit outer waters, beyond any that are bound to its centre. The other has no outer waters. The continuum has no hydrogen bonds, and hydrates small or highly charged ions too weakly, so without outer waters a reaction that neutralises charge is often too favourable by many powers of ten.", "structures": "The learned potential OrbMol-v2, with a cheap continuum and corrections from DFT, searched the number of bound waters, the donors, the protons' places, the shape and the conformation. The lowest forms were then relaxed in B3LYP-D4 by PySCF, in C-PCM water with SMD's radii, with def2-SVP on H to F, def2-TZVP on heavier atoms (less the main groups' f functions), and diffuse functions on N, chalcogens and halogens. They were ranked by their free energy in ωB97M-V, the main method, less 8 kJ/mol for each bound water, which is our estimate of its gain from outer waters. The lowest was given outer waters, as were any close second and any likely form with one or two more bound waters, which may last only among outer ones. The lowest of those was then taken, by that method and the potential's vibrations, or by DFT's own where those were in doubt. It's used in every method. The model with no outer waters uses the form from which that cluster was begun, which needn't be its own lowest. Except under its clusters, a species is described below as it is with no outer waters.", "outer_waters": "The learned potential searched about 250 arrangements of the outer waters on that form, and B3LYP-D4 relaxed the whole of the likeliest cluster in which the solute keeps its protons and ligands. Its vibrations are from one-sided differences of DFT's forces, less the potential's estimate of their anharmonic error. A solute X has the chemical potential of X(H₂O)₁₂, less that of (H₂O)₁₂ at a twelfth of the liquid's concentration. One minimum so stands for the liquid's many arrangements. Bound waters may come off as it relaxes, which leaves more than 12 outer ones, and those further ones are subtracted at water's own chemical potential. The solute's conformation isn't searched again among the waters, so it may keep an inner hydrogen bond that they would really open. A free ligand, or an ion with only water's ligands, usually has the mean of two or three independent searches. Any CCSD(T) value with outer waters is ωB97M-V's, plus what CCSD(T) changes in the reaction without them, in which each proton is for this counted as H₃O⁺ less H₂O. There is none if a species has another form among the waters.", "free_energies": "All methods share the terms for nuclear motion: a rigid rotor with B3LYP-D4's unscaled harmonic vibrations, from differences of its forces, with Grimme's free-rotor entropy for modes under about 100 cm⁻¹. Small imaginary wavenumbers, which waters' nearly free turns often give, count as real. The terms include the spin's multiplicity and the symmetry number, which for a complex and its clusters is that of its donors on the nearest ideal polyhedron, halved if it's chiral and its ligand isn't. A linear complex has the whole molecule's, if that is larger. Other forms, conformers and orbital degeneracy aren't counted. Solutes are at 1 mol/L, and water is the pure liquid.", "stand_ins": "So it searched again, with a closed-shell element standing in for the centre, for the forms and outer waters of [Ce(H₂O)₈]³⁺, and for the forms and outer waters of [Ce(NO₃)(H₂O)₇]²⁺. DFT relaxed both results with the real element, and the second was taken if it was clearly lower or a new form.", "energies": "Final energies are single points by PySCF, in the def2-TZVPD basis with density fitting, in SMD's continuum of water at 25 °C, with SMD18's radii for Br and I and at least 2 Å for each metal. Elements past Kr have def2's scalar-relativistic core potentials, and there is no other relativity, no spin–orbit coupling and no counterpoise correction. The second continuum is C-PCM, with 1.2 times the van der Waals radii (1.32 Å for H, and at least 2.4 Å for metals) and no surface tensions. The values in a vacuum are on the same structures. There most ions with two or more negative charges don't bind their last electrons, which only the basis holds in. Ce has def2-TZVP, with no diffuse functions. Open shells are unrestricted. Several fillings of the centre's open shell were tried where its levels lie close. ", "water": "With outer waters, a water molecule's chemical potential is the step from (H₂O)₁₂ to (H₂O)₁₃, by the means of about 16 searches of each. Without them, it's that of one molecule in the continuum, at 55.34 mol/L.", "properties": "Charges, spins and Wiberg's bond orders are of ωB97M-V's orbitals in SMD, in intrinsic atomic orbitals that are built on the free atoms' Hartree–Fock orbitals. The frontier levels are that calculation's too, where the lowest empty one is often a diffuse state, and the dipole is about the centre of mass.", "tests": "Of 464 species that were searched again with twice the starts, 13 came out over 14 kJ/mol lower with outer waters, which is 2.5 powers of ten in a constant, and 13 as much higher. The largest fall was 25 kJ/mol. Of 925 searches of outer waters on ions that had several, 1 ended over 25 kJ/mol above their middle one, or the lower of two. Such a stray is left out, but wouldn't be noticed in a complex with a ligand, which nearly always has only one. In 189 reactions with no outer waters, ωB97M-V/def2-QZVPPD was 2.9 kJ/mol from the main method on average (4.2% of their free energies' mean size). In 189 reactions with no outer waters, ωB97M-V by Psi4 was 0.9 kJ/mol from the main method on average (1.3% of their free energies' mean size).", "runs": "The runs below include those on rival forms, whose warnings needn't apply to the forms that are used."}, "results": [{"model": "with 12 outer waters", "equation": "[Ce(H₂O)₈]³⁺ + NO₃⁻ ⇌ [Ce(NO₃)(H₂O)₇]²⁺ + H₂O", "known_error": "Against 553 binding constants that were measured, or follow from measured constants, ωB97M-V's values with 12 outer waters were 2.5 powers of ten off on average (50% of their mean size), with a mean error of +1.8. The other methods' average misses were: PBE0-D3(BJ) 3.3, r²SCAN-D4 2.9, CCSD(T) 2.5 (on 131). Between like-charged cases that differ only in the ion or the ligand, the 2741 changes were off by 67% of their measured mean size, and 92% of the 1754 of a power of ten or more had the right sign. Within one oxidation state, the 2708 changes were off by 67% of their measured mean size, and 92% of the 1736 of a power of ten or more had the right sign. The check of ωB97M-V, whose marks were 2 powers of ten, 50% and 85%, was missed. For the 270 with a ligand that we class, like this one, as binding by one donor, the mean error was +0.3, with a standard deviation of 1.9. For the 51 with this case's charges, the mean error was +0.3, with a standard deviation of 2.1. For the 12 with this ion, the mean error was +1.8, with a standard deviation of 2.0. For the 27 with this ligand, the mean error was +0.6, with a standard deviation of 1.5.", "scatter": "Independent searches of one solute's outer waters scatter by about 6 kJ/mol, which here is a standard deviation of about 1.4 in the value.", "log₁₀ K of binding": {"ωB97M-V": 4.7, "PBE0-D3(BJ)": 3.8, "r²SCAN-D4": 5.0}, "agreement": "The 3 methods agree in sign, and span 1.2, or 26% of ωB97M-V's value. They share the structures and the model of the water, whose errors aren't in that spread."}, {"model": "with no outer waters", "equation": "[Ce(H₂O)₈]³⁺ + NO₃⁻ ⇌ [Ce(NO₃)(H₂O)₇]²⁺ + H₂O", "known_error": "Against 553 binding constants that were measured, or follow from measured constants, ωB97M-V's values with no outer waters were 9.3 powers of ten off on average (185% of their mean size), with a mean error of +9.3. The other methods' average misses were: PBE0-D3(BJ) 10.0, r²SCAN-D4 10.1, LC-ωPBE-D3(BJ) 10.4, CCSD(T) 9.1 (on 188). Between like-charged cases that differ only in the ion or the ligand, the 2741 changes were off by 121% of their measured mean size, and 93% of the 1754 of a power of ten or more had the right sign. Within one oxidation state, the 2708 changes were off by 120% of their measured mean size, and 93% of the 1736 of a power of ten or more had the right sign. The check of ωB97M-V, whose marks were 2 powers of ten, 50% and 85%, was missed. For the 270 with a ligand that we class, like this one, as binding by one donor, the mean error was +6.9, with a standard deviation of 5.1. For the 51 with this case's charges, the mean error was +10.5, with a standard deviation of 5.4. For the 12 with this ion, the mean error was +8.8, with a standard deviation of 4.4. For the 27 with this ligand, the mean error was +2.0, with a standard deviation of 1.7.", "log₁₀ K of binding": {"ωB97M-V": 3.3, "PBE0-D3(BJ)": 2.3, "r²SCAN-D4": 4.0, "LC-ωPBE-D3(BJ)": 2.2}, "agreement": "The 4 methods agree in sign, and span 1.8, or 55% of ωB97M-V's value. They share the structures and the model of the water, whose errors aren't in that spread.", "in_another_continuum": {"ωB97M-V in C-PCM": 8.0}}], "free_energy's_parts_kJ_per_mol": {"ωB97M-V energy in a vacuum": -1060.1, "ωB97M-V SMD solvation": 1023.0, "B3LYP-D4 nuclear motion, with spin and symmetry": 18.1, "total with no outer waters": -18.9, "ωB97M-V change to the model with outer waters": -7.6, "total with 12 outer waters": -26.6}, "species": [{"species": "[Ce(H₂O)₈]³⁺", "spin": "doublet", "spins_tried": ["doublet"], "ωB97M-V_⟨S²⟩": 0.75, "coordination_number": 8, "shape": "square antiprismatic", "bonds_to_the_centre": [{"donor": "H₂O", "B3LYP-D4_lengths_Å": [2.553, 2.557, 2.558, 2.562, 2.57, 2.571, 2.587, 2.587], "ωB97M-V_bond_orders": [0.32, 0.32, 0.32, 0.32, 0.31, 0.31, 0.3, 0.3]}], "ωB97M-V_charges_e": {"Ce": 1.59, "H₂O, on average": 0.18}, "ωB97M-V_spin_on_the_centre": 1.0, "most_positive_proton": {"on": "O", "ωB97M-V_charge_e": 0.432, "B3LYP-D4_bond_length_Å": 0.971}, "ωB97M-V_levels_eV": {"highest filled": -9.406, "lowest empty": 0.148}, "ωB97M-V_dipole_D": 0.64, "ωB97M-V_SMD_solvation_energy_kJ_per_mol": -1853.2, "B3LYP-D4_zero_point_energy_kJ_per_mol": 493.0, "symmetry_number": 8, "searched": {"relaxations by the learned potential": 528, "constitutions ranked by DFT": 22, "forms that DFT began to relax": 13}, "other_forms": [{"form": "[Ce(H₂O)₉]³⁺", "spin": "doublet", "shape": "tricapped trigonal prismatic", "donors": {"H₂O": 9}, "free_energy_above_it_with_no_outer_waters_kJ_per_mol": {"ωB97M-V": -2.5, "PBE0-D3(BJ)": 3.0, "r²SCAN-D4": -5.6, "LC-ωPBE-D3(BJ)": 4.5}}, {"form": "[Ce(H₂O)₇]³⁺", "spin": "doublet", "shape": "capped octahedral", "donors": {"H₂O": 7}, "free_energy_above_it_with_no_outer_waters_kJ_per_mol": {"ωB97M-V": 10.2, "PBE0-D3(BJ)": 6.1, "r²SCAN-D4": 14.4, "LC-ωPBE-D3(BJ)": 4.2}}], "forms_compared_with_outer_waters": {"about": "Each is from its own search, and as DFT left it. ", "forms": [{"form": "[Ce(H₂O)₈]³⁺", "spin": "doublet", "shape": "square antiprismatic", "donors": {"H₂O": 8}}, {"form": "[Ce(H₂O)₉]³⁺", "spin": "doublet", "shape": "capped square antiprismatic", "donors": {"H₂O": 9}}]}, "its_clusters_with_outer_waters": [{"hydrogen_bonds_given_to_the_outer_waters": 15, "hydrogen_bonds_taken_from_them": 6, "ωB97M-V_charge_on_them_e": 0.63, "B3LYP-D4_bonds_to_the_centre_Å": {"H₂O": [2.527, 2.54, 2.597, 2.598, 2.6, 2.601, 2.615, 2.618]}, "ωB97M-V_chemical_potential_less_that_with_no_outer_waters_kJ_per_mol": -4.1}, {"hydrogen_bonds_given_to_the_outer_waters": 15, "hydrogen_bonds_taken_from_them": 2, "ωB97M-V_charge_on_them_e": 0.85, "B3LYP-D4_bonds_to_the_centre_Å": {"H₂O": [2.527, 2.531, 2.538, 2.554, 2.568, 2.568, 2.625, 2.665]}, "ωB97M-V_chemical_potential_less_that_with_no_outer_waters_kJ_per_mol": -20.2}]}, {"species": "NO₃⁻", "spin": "singlet", "ωB97M-V_most_negative_donor's_charge_e": -0.6, "ωB97M-V_levels_eV": {"highest filled": -9.76, "lowest empty": 1.329}, "ωB97M-V_dipole_D": 0.0, "ωB97M-V_SMD_solvation_energy_kJ_per_mol": -255.6, "B3LYP-D4_zero_point_energy_kJ_per_mol": 36.6, "symmetry_number": 6, "searched": {"relaxations by the learned potential": 132, "constitutions ranked by DFT": 1, "forms that DFT began to relax": 1}, "its_clusters_with_outer_waters": [{"hydrogen_bonds_given_to_the_outer_waters": 0, "hydrogen_bonds_taken_from_them": 5, "ωB97M-V_charge_on_them_e": -0.22, "ωB97M-V_chemical_potential_less_that_with_no_outer_waters_kJ_per_mol": 8.0}, {"hydrogen_bonds_given_to_the_outer_waters": 0, "hydrogen_bonds_taken_from_them": 5, "ωB97M-V_charge_on_them_e": -0.22, "ωB97M-V_chemical_potential_less_that_with_no_outer_waters_kJ_per_mol": 6.3}, {"hydrogen_bonds_given_to_the_outer_waters": 0, "hydrogen_bonds_taken_from_them": 6, "ωB97M-V_charge_on_them_e": -0.24, "ωB97M-V_chemical_potential_less_that_with_no_outer_waters_kJ_per_mol": 8.5}]}, {"species": "[Ce(NO₃)(H₂O)₇]²⁺", "spin": "doublet", "spins_tried": ["doublet"], "ωB97M-V_⟨S²⟩": 0.75, "coordination_number": 9, "shape": "capped square antiprismatic", "bonds_to_the_centre": [{"donor": "O of NO₃", "B3LYP-D4_lengths_Å": [2.656, 2.681], "ωB97M-V_bond_orders": [0.26, 0.25]}, {"donor": "H₂O", "B3LYP-D4_lengths_Å": [2.556, 2.577, 2.583, 2.585, 2.59, 2.595, 2.598], "ωB97M-V_bond_orders": [0.32, 0.31, 0.3, 0.3, 0.3, 0.3, 0.29]}], "ωB97M-V_charges_e": {"Ce": 1.5, "NO₃": -0.69, "H₂O, on average": 0.17}, "ωB97M-V_spin_on_the_centre": 1.01, "most_positive_proton": {"on": "O", "ωB97M-V_charge_e": 0.431, "B3LYP-D4_bond_length_Å": 0.971}, "ωB97M-V_levels_eV": {"highest filled": -9.298, "lowest empty": 0.23}, "ωB97M-V_dipole_D": 25.07, "ωB97M-V_SMD_solvation_energy_kJ_per_mol": -1055.0, "B3LYP-D4_zero_point_energy_kJ_per_mol": 475.1, "symmetry_number": 1, "searched": {"relaxations by the learned potential": 1056, "constitutions ranked by DFT": 69, "forms that DFT began to relax": 26}, "other_forms": [{"form": "[Ce(NO₃)(H₂O)₈]²⁺", "spin": "doublet", "shape": "capped square antiprismatic", "donors": {"O of NO₃": 1, "H₂O": 8}, "free_energy_above_it_with_no_outer_waters_kJ_per_mol": {"ωB97M-V": 13.2, "PBE0-D3(BJ)": 13.3, "r²SCAN-D4": 13.3, "LC-ωPBE-D3(BJ)": 17.1}}, {"form": "[Ce(NO₃)(H₂O)₆]²⁺", "spin": "doublet", "shape": "dodecahedral", "donors": {"O of NO₃": 2, "H₂O": 6}, "free_energy_above_it_with_no_outer_waters_kJ_per_mol": {"ωB97M-V": 3.3, "PBE0-D3(BJ)": -2.1, "r²SCAN-D4": 6.1, "LC-ωPBE-D3(BJ)": -3.4}}], "B3LYP-D4_harmonic_wavenumbers_cm⁻¹": "27 34 53 58 66 73 78 88 91 97 102 104 112 115 116 122 126 137 140 147 154 161 167 174 212 217 218 230 237 247 257 265 277 281 294 301 305 322 396 398 406 412 416 432 436 726 755 833 1103 1324 1484 1560 1562 1564 1566 1567 1567 1568 3754 3755 3756 3757 3757 3758 3758 3834 3834 3835 3837 3837 3838 3838", "B3LYP-D4_atoms_Å": "Ce 0.000 0.000 0.000; O 0.872 0.044 2.508; N 0.777 -1.192 2.758; O 0.366 -1.933 1.822; O 1.068 -1.649 3.859; O 2.211 -1.304 -0.399; O -0.827 -2.187 -1.033; O 0.732 0.398 -2.448; O -2.012 0.703 -1.480; O 2.001 1.645 0.037; O -0.830 2.284 0.858; O -2.189 -0.433 1.300; H -0.152 -2.843 -1.267; H 1.910 2.457 -0.486; H 2.242 -2.166 0.044; H -2.899 0.218 1.180; H -0.180 2.851 1.303; H -1.897 0.670 -2.443; H 1.692 0.458 -2.573; H -2.844 0.235 -1.302; H -1.391 -2.102 -1.818; H 2.447 -1.477 -1.324; H -2.601 -1.297 1.140; H 0.429 -0.257 -3.097; H -1.262 2.851 0.199; H 2.836 1.243 -0.253", "forms_compared_with_outer_waters": {"about": "Each is from its own search, and as DFT left it. Their free energies are by ωB97M-V and B3LYP-D4's vibrations, since the learned potential's were in doubt here.", "forms": [{"form": "[Ce(NO₃)(H₂O)₇]²⁺", "spin": "doublet", "shape": "tricapped trigonal prismatic", "donors": {"O of NO₃": 2, "H₂O": 7}, "free_energy_kJ_per_mol": 0}, {"form": "[Ce(NO₃)(H₂O)₇]²⁺", "spin": "doublet", "shape": "square antiprismatic", "donors": {"O of NO₃": 1, "H₂O": 7}, "free_energy_kJ_per_mol": 33}]}, "its_clusters_with_outer_waters": [{"hydrogen_bonds_given_to_the_outer_waters": 14, "hydrogen_bonds_taken_from_them": 5, "ωB97M-V_charge_on_them_e": 0.63, "B3LYP-D4_bonds_to_the_centre_Å": {"O of NO₃": [2.689, 2.799], "H₂O": [2.565, 2.57, 2.577, 2.58, 2.582, 2.585, 2.589]}, "ωB97M-V_chemical_potential_less_that_with_no_outer_waters_kJ_per_mol": -21.2}], "the_first_cluster's_B3LYP-D4_atoms_Å": "Ce 0.000 0.000 0.000; O 1.095 0.289 2.439; N 0.906 -0.861 2.929; O 0.427 -1.732 2.157; O 1.179 -1.111 4.099; O 2.152 -1.404 -0.199; O -0.766 -2.376 -0.649; O 0.675 0.237 -2.489; O -2.131 0.397 -1.372; O 1.973 1.665 -0.117; O -0.861 2.365 0.579; O -1.902 -0.181 1.719; H -0.061 -3.065 -0.592; H 1.831 2.260 -0.885; H 1.970 -2.369 -0.167; H -2.624 0.470 1.573; H -0.450 2.693 1.417; H -1.987 0.220 -2.326; H 1.564 -0.138 -2.685; H -2.888 -0.185 -1.128; H -1.292 -2.557 -1.464; H 2.600 -1.249 -1.060; H -2.312 -1.073 1.688; H 0.029 -0.122 -3.142; H -0.777 3.090 -0.095; H 2.891 1.337 -0.238; O 4.606 0.949 -0.745; H 5.154 1.728 -0.929; H 5.127 0.412 -0.126; O -4.127 -1.472 -0.899; H -3.881 -1.964 -0.081; H -5.082 -1.317 -0.855; O -2.808 -2.703 1.153; H -2.014 -2.793 0.573; H -2.894 -3.530 1.649; O -1.461 -0.544 -3.932; H -1.872 -1.412 -3.703; H -1.763 -0.310 -4.822; O -0.682 4.291 -1.309; H -1.490 4.323 -1.845; H -0.003 3.865 -1.886; O 1.281 2.893 -2.539; H 1.015 1.958 -2.715; H 1.881 3.150 -3.255; O -2.523 -2.717 -2.735; H -3.270 -2.372 -2.189; H -2.795 -3.590 -3.056; O 1.318 -4.041 -0.155; H 1.170 -4.369 0.768; H 1.671 -4.781 -0.669; O 0.314 2.944 2.979; H -0.330 3.090 3.688; H 0.611 2.019 3.091; O -3.514 2.008 1.210; H -4.033 1.911 0.397; H -2.615 2.280 0.906; O 0.816 -4.479 2.480; H -0.013 -4.937 2.684; H 0.607 -3.523 2.562; O 3.286 -0.589 -2.590; H 3.826 -1.157 -3.158; H 3.906 -0.007 -2.093"}], "run_times": ["a search by a learned potential (OrbMol-v2, with a cheap continuum), with single points by B3LYP-D4 in C-PCM water in PySCF, 4 runs (3 to 31 atoms): 18 to 850 s each on 8 vCPUs (AMD EPYC).", "relaxation of the likeliest forms by B3LYP-D4 in C-PCM water, in PySCF, 7 runs (23 to 31 atoms): 551 to 2,857 s each on 16 vCPUs (AMD EPYC, Intel Xeon).", "a search by a learned potential (OrbMol-v2, with a cheap continuum), with single points and forces by B3LYP-D4 in C-PCM water in PySCF, 3 runs (29 to 31 atoms): 680 to 2,016 s each on 8 vCPUs (AMD EPYC, Intel Xeon).", "a search by a learned potential (OrbMol-v2, with a cheap continuum and a closed-shell stand-in for the centre), with single points by B3LYP-D4 in C-PCM water in PySCF, 2 runs (28 to 32 atoms): 506 to 1,125 s each on 8 vCPUs (AMD EPYC, Intel Xeon).", "a search by a learned potential (OrbMol-v2, with a cheap continuum and a closed-shell stand-in for the centre), with single points and forces by B3LYP-D4 in C-PCM water in PySCF, 3 runs (28 to 29 atoms): 740 to 3,197 s each on 8 vCPUs (AMD EPYC).", "relaxation of the likeliest forms by B3LYP-D4 in C-PCM water, in PySCF (19 atoms): 372 s on 8 vCPUs (AMD EPYC).", "relaxation of the likeliest forms by B3LYP-D4 in C-PCM water, in PySCF, 2 runs (3 to 4 atoms): 17 to 21 s each on 4 vCPUs (AMD EPYC).", "vibrations by B3LYP-D4 in C-PCM water, in PySCF, 2 runs (3 to 4 atoms): 5 to 14 s each on 4 vCPUs (AMD EPYC, Intel Xeon).", "def2-TZVPD single points in PySCF, in four functionals in SMD water, and in ωB97M-V also in C-PCM and a vacuum, 8 runs (3 to 25 atoms): 11 to 1,632 s each on 4 vCPUs (AMD EPYC, Intel Xeon).", "def2-TZVPD single points in PySCF, in four functionals in SMD water, and in ωB97M-V also in C-PCM and a vacuum, 6 runs (26 to 29 atoms): 748 to 1,467 s each on 8 vCPUs (AMD EPYC, Intel Xeon).", "vibrations by B3LYP-D4 in C-PCM water, in PySCF, 4 runs (26 to 29 atoms): 1,016 to 1,569 s each on 32 vCPUs (AMD EPYC, Intel Xeon).", "vibrations by B3LYP-D4 in C-PCM water, in PySCF, 3 runs (22 to 25 atoms): 736 to 1,107 s each on 16 vCPUs (AMD EPYC).", "a search of outer waters by a learned potential (OrbMol-v2, with a cheap continuum), 9 runs (40 to 65 atoms): 620 to 2,144 s each on 32 vCPUs (AMD EPYC, Intel Xeon).", "relaxation with outer waters by B3LYP-D4 in C-PCM water, in PySCF, 12 runs (61 to 65 atoms): 1,302 to 4,482 s each on 32 vCPUs (AMD EPYC, Intel Xeon).", "a search of outer waters by a learned potential (OrbMol-v2, with a cheap continuum), with a closed-shell stand-in for the centre, 6 runs (61 to 65 atoms): 1,698 to 2,475 s each on 32 vCPUs (AMD EPYC).", "def2-TZVPD single points in PySCF, in three functionals in SMD water, 6 runs (61 to 65 atoms): 1,321 to 2,134 s each on 32 vCPUs (AMD EPYC, Intel Xeon).", "vibrations with outer waters by B3LYP-D4 in C-PCM water, in PySCF, 26 runs (40 to 65 atoms): 1,091 to 7,720 s each on 32 vCPUs (AMD EPYC, Intel Xeon).", "relaxation with outer waters by B3LYP-D4 in C-PCM water, in PySCF, 3 runs (40 atoms): 320 to 703 s each on 16 vCPUs (AMD EPYC, Intel Xeon).", "def2-TZVPD single points in PySCF, in three functionals in SMD water, 3 runs (40 atoms): 1,095 to 1,129 s each on 8 vCPUs (Intel Xeon)."]}